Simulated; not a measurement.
{"formula": "Ag3AmF7", "space_group": "Cm", "property": "Bader charges", "method": {"name": "r²SCAN, with Bader's analysis of the density", "program": "our DFT code", "known_error": "In our tests on over 100 crystals, our DFT code's and VASP's mean charges of an element differed by 0.01 e in the median, and by about 0.3 e at most, in perchlorates, where our DFT code's match a calculation with all the electrons."}, "notes": ["A Bader charge is not an oxidation state: in a salt it's usually smaller, and in an alloy it also counts how the atoms share the space.", "Our own script averages the atoms' charges, and gives any maximum of the density on a bond between two like atoms of a non-metal or metalloid to those atoms.", "The values leave out spin–orbit coupling.", "The remaining notes are on the crystal's structure and ground state.", "Nearly all the compounds of Am from which the hull is built are copies of like elements' compounds, so a missing competing phase is likelier than usual.", "A partly filled 5f shell has several states in r²SCAN, and a calculation can end in one that is up to 0.1 eV per atom above the lowest, with another gap and another ranking of the magnetic orders. In our tests against measurement, r²SCAN bound trivalent americium too weakly, by about 0.8 eV for each Am atom, and tetravalent by 0.4. So it can make americium divalent where it really isn't.", "The ground state's moments on americium are the spins alone, without the orbital moments that spin–orbit coupling brings. In trivalent americium, the usual kind, the orbital moment cancels the spin, so americium may really have no moment.", "r²SCAN puts the filled 5f levels of americium too high and the empty ones too low, so the real gap may be much wider than r²SCAN's, as it was by 1.5 to 2 eV in our tests of three dioxides.", "r²SCAN can choose the wrong magnetic order, or give one to a crystal that really has none."], "caution": "The crystal's structure or ground state is in some doubt; see the notes after the results.", "structure": {"cell": {"a": 8.243, "b": 7.765, "c": 6.885, "beta": 126.35}, "sites": [["Ag", "2a", 0, 0, 0], ["Ag", "4b", 0.0199, 0.2346, 0.515], ["Am", "2a", 0.5269, 0, 0.9907], ["F", "2a", 0.2171, 0, 0.8924], ["F", "2a", 0.6322, 0, 0.746], ["F", "2a", 0.8758, 0, 0.238], ["F", "4b", 0.1145, 0.2958, 0.2509], ["F", "4b", 0.3946, 0.2237, 0.7513]], "relaxed_in": "r²SCAN", "starting_structure": "a guess, made by putting other elements into another crystal's structure, with its cell estimated from like compounds, by learned potentials and a fit to DFT's volumes"}, "values": {"mean_charges_e": {"Ag": 0.83, "Am": 2.62, "F": -0.73}, "mean_basin_volumes_Å3": {"Ag": 20.7, "Am": 15.8, "F": 14.1}}, "ground_state": {"method": "r²SCAN", "program": "our DFT code", "energy_above_hull_meV_per_atom": 20, "magnetic_order": "ferromagnetic", "kind_of_order_is_decided_in_this_method": false}, "notes_on_the_results": {"notes": ["The remaining notes are on the crystal's structure and ground state.", "The magnetic order is undecided, since the lowest states are too close to rank with confidence."]}, "run_times": {"this_property": ["Our DFT code, r²SCAN single point with Bader charges (11 atoms, 240 k-points, spin-polarised): 73 s on 16 vCPUs (Intel Xeon)."]}}